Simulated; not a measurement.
{"formula": "Pr3SbO7", "space_group": "Cmcm", "property": "surface energy and band edges", "of": {"face": "(2 0 1)", "terminations": ["O (out of PrO2), with O (out of PrO2) at 0.31 Å, PrSbO (out of PrSbO2) at 1.30 Å and PrO2 at 2.23 Å beneath it as cut", "O (out of PrSbO2), with PrO (out of PrO2) at 0.88 Å, O at 1.06 Å, PrO (out of PrO2) at 1.25 Å and PrSbO2 at 2.19 Å beneath it as cut"]}, "method": {"name": "r²SCAN on a slab, with HSE06 for the band edges that are marked so", "program": "our DFT code", "known_error": "In our tests on ten faces, ionisation energies were on average 0.4 eV off in HSE06 and 0.8 in r²SCAN, and up to 1.1 and 1.7 too low (MgO), and seven faces' affinities 0.3 and 0.4 eV off on average, and up to 0.9 and 1.2; the surface energy is untested."}, "notes": ["The band edges are the crystal's own, and leave out the face's states in the gap, which either side may hold.", "The cut isn't flat, but goes round some atoms.", "The cut breaks 19.4 Pr–O (2.42 to 2.68 Å) and 1.4 Sb–O (2.02 Å) bonds per nm², for the two new faces together.", "The slab's two sides differ, so its energy and stress are their means, and any pair of numbers is in the order of the terminations.", "The band edges leave out the 4f levels of Pr, which may really lie in the gap and set the ionisation energy or the affinity.", "The slab is bare and stoichiometric. A learned potential (PET-OMat) chose its cut and starting positions, from which r²SCAN relaxed it, with its middle held. A reconstruction may have been missed.", "The values leave out spin–orbit coupling.", "The remaining notes are on the crystal's structure and ground state.", "Pr is calculated as trivalent, with its 4f electrons held in the core, so their moment and levels are left out. Its PAW file is pslibrary's, regenerated with an added f projector that was set by agreement with VASP.", "Pr's filled 4f level can really lie above the anions' bands, and narrow the gap greatly.", "The gap in r²SCAN is usually too narrow, unless a real 4f level lies inside it.", "The ground state's values with spin–orbit coupling are our DFT code's without it, plus the changes that VASP finds in r²SCAN, since our DFT code can't add it with our PAW files that hold 4f electrons in the core."], "caution": "Some of these results are doubtful; see the notes after them.", "values": {"mean_surface_energy_J_per_m2": 1.37, "ionisation_energy_eV": [6.83, 6.39], "electron_affinity_eV": [3.26, 2.82], "ionisation_energy_hse06_eV": [7.55, 7.1], "electron_affinity_hse06_eV": [3.0, 2.55], "filled_surface_states_above_valence_top_eV": 0.77, "empty_surface_states_below_conduction_bottom_eV": 0.14, "mean_tensile_surface_stress_averaged_over_directions_N_per_m": 0.2, "outer_atoms_move_out_from_slab_middle_A": [{"O": -0.68}, {"O": -0.11}]}, "structure": {"cell": {"a": 11.05, "b": 7.595, "c": 7.716}, "sites": [["Pr", "4a", 0, 0, 0], ["Pr", "8g", 0.226, 0.2959, 0.25], ["Sb", "4b", 0, 0.5, 0], ["O", "4c", 0, 0.4221, 0.25], ["O", "8g", 0.1314, 0.0219, 0.25], ["O", "16h", 0.125, 0.3158, 0.5346]], "relaxed_in": "r²SCAN", "starting_structure": "a calculated one from the Materials Project", "slab": {"atoms": 110, "thickness_A": 22.5, "surface_cell": {"a": 7.59, "b": 10.22, "gamma": 111.8}}}, "ground_state": {"method": "r²SCAN", "program": "our DFT code", "energy_above_hull_meV_per_atom": 0, "magnetic_order_without_4f_moments": "none"}, "notes_on_the_results": {"notes": ["Relaxing moves O atoms by up to 1.7 Å, so the values are of a face that has rearranged, and may no longer end as it was cut."]}, "run_times": {"this_property": ["The learned potential PET-OMat, first guess at the structure, which DFT may not use (22 atoms): 12 s on 4 vCPUs (AMD EPYC).", "The learned potential PET-OMat, screening and relaxations of candidate slabs, 4 runs (at most 128 atoms): from 2.5 min (1 face) to 18 min (13 faces) on 16 vCPUs, summing to 28 min.", "Our DFT code, r²SCAN single point, 10 runs (cell with vacuum): from 19 s (44 atoms, 9 k-points) to 70 s (110 atoms, 6 k-points) on 16 vCPUs (AMD EPYC), summing to 5.8 min.", "Our DFT code, r²SCAN single point, 5 runs: from 12 s (22 atoms, 36 k-points) to 46 s (44 atoms, 4 k-points, cell with vacuum) on 4 vCPUs (AMD EPYC), summing to 2.0 min.", "Our DFT code, r²SCAN relaxation in a fixed cell, 6 runs (cell with vacuum): from 39 s (44 atoms, 9 k-points, 6 steps) to 2.0 min (110 atoms, 6 k-points, 10 steps) on 16 vCPUs (AMD EPYC), summing to 6.3 min.", "Our DFT code, r²SCAN single point with band energies, 3 runs (cell with vacuum): from 48 s (66 atoms, 9 k-points, bands at 13 k-points) to 3.2 min (110 atoms, 6 k-points, bands at 17 k-points) on 16 vCPUs (AMD EPYC), summing to 5.2 min.", "Our DFT code, r²SCAN single point with band energies (22 atoms, 3×3×3 k-mesh, bands at 1 k-point): 11 s on 4 vCPUs (AMD EPYC).", "Our DFT code, HSE06 single point with band energies (22 atoms, 3×3×3 k-mesh, bands at 2 k-points): 1.8 min on 16 vCPUs (AMD EPYC).", "Our DFT code, HSE06 single point, 3 runs (4 k-points, cell with vacuum): from 9.3 min (44 atoms) to 32 min (66 atoms) on 16 vCPUs (AMD EPYC), summing to 56 min.", "Together these used 28 vCPU-hours.", "These runs were for 3 cuts of its faces together."]}}